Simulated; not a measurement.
{"formula": "Y3O4Br", "space_group": "Cmcm", "property": "band gap under pressure", "method": {"name": "r²SCAN, from cells of slightly less and more volume with the shape and atoms relaxed, at 0 K", "program": "dft", "known_error": "In our tests of r²SCAN on nine mostly stiff crystals without moments, the gap's dE/d ln V was on average 1.0 eV from the measured one and its dE/dP 7 meV per GPa, though a soft crystal's error per GPa can be many times that."}, "notes": ["The remaining notes are on the crystal's structure and ground state.", "The gap in r²SCAN is typically 20 to 30% too narrow, by our tests."], "values": {"gap_slope_with_pressure_meV_per_GPa": 28.7, "gap_slope_with_log_volume_eV": -3.21, "least_direct_gap_slope_with_log_volume_eV": -3.21, "hydrostatic_bulk_modulus_GPa": 112}, "structure": {"cell": {"a": 4.064, "b": 11.721, "c": 11.616}, "sites": [["Y", "4c", 0, 0.3819, 0.25], ["Y", "8f", 0, 0.3141, 0.603], ["O", "4c", 0, 0.5666, 0.25], ["O", "4c", 0, 0.809, 0.25], ["O", "8f", 0, 0.27, 0.0896], ["Br", "4a", 0, 0, 0]], "relaxed_in": "r²SCAN", "starting_structure": "a calculated one from the Materials Project"}, "ground_state": {"method": "r²SCAN", "program": "dft", "energy_above_hull_meV_per_atom": 0, "band_gap_eV": 4.97, "magnetic_order": "none"}, "notes_on_the_results": {"notes": ["With 2% less and more volume (steps of 0.02 in ln V), and the shape and atoms relaxed, the pressure changes by +2.33 and −2.14 GPa, which is a bulk modulus of 112 GPa. Each 1% of volume changes a by 0.40%, b by 0.30% and c by 0.30%.", "The r²SCAN gap changes by +64 meV when squeezed and by −64 meV when stretched, so dE/d ln V is −3.21 eV and dE/dP is 28.7 meV per GPa.", "The gap stays direct, so the least direct gap has nearly the same slope."]}, "run_times": {"this_property": ["r²SCAN relaxation in a fixed cell, 6 runs (16 atoms, 180 k-points): from 10 s (1 step) to 22 s (5 steps) on 16 vCPUs (AMD EPYC), summing to 94 s.", "r²SCAN single point with band energies, 3 runs (16 atoms, 40 k-points, bands at 31 k-points): 11 to 18 s each on 4 vCPUs (AMD EPYC), summing to 46 s.", "Together these used 28 vCPU-minutes."]}}